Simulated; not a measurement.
{"formula": "NaBr", "space_group": "Fm-3m", "property": "sound speeds, the Debye temperature, and rough estimates of the thermal conductivity", "method": {"name": "Christoffel's equation for sound, starting from the crystal as relaxed in vdW-DF2", "program": "VASP 6.6.1", "run_in": "vdW-DF2", "by_quantity": ["Debye temperature, longitudinal speed of sound, transverse speed of sound: vdW-DF2, from the elastic constants"], "in_general": "The elastic constants, from strained cells in the ground state's own method, give the speeds and the Debye temperature. Cahill's model gives the conductivity of a glass, and Slack's formula a rough one for the crystal, with no scattering calculated and the anharmonicity guessed from Poisson's ratio. In our test on 51 measured crystals, with r²SCAN's elastic constants, Slack's was typically off by a factor of 2.6, either way. The ground state's own program gives the stresses. Our own scripts fit the elastic constants to them, and apply the published formulas."}, "values": {"longitudinal_sound_speed_of_a_polycrystal_in_km/s": 3.5, "shear_sound_speed_of_a_polycrystal_in_km/s": 2.01, "Debye_mean_of_the_sound_speeds_in_km/s": 2.22, "highest_sound_speed_in_any_direction_in_km/s": 3.72, "lowest_sound_speed_in_any_direction_in_km/s": 1.84, "acoustic_impedance_of_a_polycrystal_in_MRayl": 10.8, "Debye_temperature_from_the_elastic_constants_in_K": 219, "least_lattice_thermal_conductivity_at_300_K_by_Cahill's_model_in_W/(m_K)": 0.44, "lattice_thermal_conductivity_at_300_K_by_Slack's_formula_in_W/(m_K)": 4.7}, "structure": {"cell": {"a": 6.045}, "sites": [["Na", "4a", 0, 0, 0], ["Br", "4b", 0.5, 0.5, 0.5]], "relaxed_in": "vdW-DF2", "starting_structure": "a measured one from the Crystallography Open Database"}, "notes_on_the_results": {"notes": ["Sound, from the elastic constants by VASP's vdW-DF2: in a polycrystal 3.50 km/s lengthwise and 2.01 in shear, from a bulk modulus of 21.3 GPa, a shear modulus of 12.5 GPa and a density of 3.09 g/cm³. Its acoustic impedance is 10.8 MRayl.", "The three waves' speeds in km/s are 3.72, 1.84 and 1.84 along a. Over all directions they range from 1.84 to 3.72.", "Debye temperature: 219 K, from a mean speed of 2.22 km/s, which is over the single crystal's directions and weights the slowest waves most.", "Cahill's model gives 0.44 W/(m K) at 300 K for the conductivity that its lattice would have as a glass, which is roughly the least that it could have.", "Slack's formula gives 4.7 W/(m K) at 300 K, for 2 atoms in the primitive cell and a Grüneisen parameter of 1.53, which is only guessed from Poisson's ratio, 0.26. No scattering of phonons was calculated."]}, "run_times": {"this_calculation": ["The learned potential PET-OMat, finite-difference Hessian to precondition DFT's relaxation, 2 runs (2 atoms): 1 s each on 4 vCPUs (AMD EPYC).", "VASP, vdW-DF2 relaxation in a fixed cell for the elastic constants, 2 runs (2 atoms, 7×7×7 k-mesh, 1 step): 44 to 99 s each on 16 vCPUs (Intel Xeon).", "Together these used 38 vCPU-minutes."]}}